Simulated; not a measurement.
{"property": "capture of carriers at a defect's level", "host": "α-Al₂O₃", "formula": "Al2O3", "space_group": "R-3c", "defect": "Hf on a site of Al next to a vacancy of Al", "symbol": "Hf_Al–v_Al", "level": "(-2/-3)", "series": ["Capture at the levels of Hf_Al–v_Al in α-Al₂O₃", "Capture at the (-2/-3) level of Hf_Al in α-Al₂O₃, alone and with a neighbouring defect", "Capture at the (-2/-3) level of v_Al in α-Al₂O₃, alone and with a neighbouring defect"], "method": "Every value is calculated by DFT, and not measured, in our plane-wave PAW DFT code. Each is under its method's name: the screened hybrid HSE06; DD-r²SCAN, which is r²SCAN with a share of 1/ε∞ = 0.322 of unscreened exact exchange; the middle-range hybrid HISS; or plain r²SCAN, whose gap is too narrow. The cell has 190 sites, on r²SCAN's lattice, with one mean-value k-point and smooth cutoffs centred on 510 eV (HSE06 and HISS) and 540 eV (DD-r²SCAN and r²SCAN). Each charge's start came from a search of many sites, shapes and spins in r²SCAN and HSE06, on an earlier build. HSE06 relaxed those starts. To find two states that a downhill path joins, one charge's structure is then given the other charge and relaxed. Each method relaxed both states at those spins, and followed each along the line through the minima, with closed shells kept unpolarised. Lower electronic states were searched for at both minima's structures, and not at the other points. The points take a looser SCF tolerance than the default, which moved a test's energy by under 0.2 meV. Where the carrier leaves its orbital on the defect, the difference of the two curves is extended as a straight line. Levels have Kumagai and Oba's correction (Phys. Rev. B 89, 195205), and count from that method's own band edges. The ions beyond the cell are added, as a second vibration that a point charge displaces, to the relaxation energies, Huang–Rhys factors, light, barriers and cross-sections. Cross-sections follow Alkauskas, Yan and Van de Walle (Phys. Rev. B 90, 075202), on each method's anharmonic curves. All take HSE06's electron–phonon coupling with the bands within 26 meV of the edge, uncorrected for the cell's charge, and a point charge's Sommerfeld factor at HSE06's harmonic mean mass. That analysis is by our own code. There is no spin–orbit coupling, dispersion term, vibrational entropy or narrowing of the gap by vibrations.", "lab_check": {"result": "This kind missed most of the marks that were set before it was compared with measurements. Only its levels passed. The figures are HSE06's, mostly for Si, Ge and GaN, and no gate oxide or silicon nitride was checked.", "levels": "Passed in HSE06 and DD-r²SCAN, and missed in the other two. 55 of 57 were found, and missed by 0.13 eV on average (10% of the gap), and by up to 0.67. DD-r²SCAN's missed by 0.13, HISS's by 0.18 and r²SCAN's by 0.28. Differences within a host missed by 0.14 eV, which is 90% of their mean size, though those over 0.2 eV had the right sign in 93% of pairs. The only three in oxides (Ga₂O₃ and ZnO) were all about 0.4 eV too shallow (34 to 71% of their depth). HSE06's gaps of GaN and AlN are 8% too narrow, and the other hybrids' 5 to 16% too wide. Oxides' gaps may be further off.", "relaxation_energies": "Missed. 20 were too large by 0.17 eV on average (53% of the measured mean), as an offset and not a factor, and the other hybrids' were larger still. In GaN about 0.07 eV of that comes from how the measured ones are defined. Changes within a host were good to 28%, and those over 0.1 eV had the right sign in 96% of pairs. Ten phonon energies were 37% too low, largely as they leave out the ions beyond the cell.", "light": "Missed. All 16 energies were too low, by 0.45 eV on average (17%; DD-r²SCAN's missed by 12% and HISS's by 11%) and by up to 1.3 in ZnO, though changes over 0.2 eV within a host all had the right sign. Ten widths in GaN were within 11% on average, but their order was unreliable.", "cross_sections": "Missed badly. 30 of 44 got a value. The 16 that release under three times their relaxation energy were off by a median factor of 10, and by up to 10⁵. The other 14 were off by a median factor of about 6,000, and by up to 10¹⁰ or more, nearly all too low, as were all 7 at attractive centres.", "barriers": "Missed. The cross-sections' own had a value for only 11, which missed by 0.02 eV on average, or as much as their size. Of the 16 classical barriers on the curves, 8 were under 0.1 eV, and the rest were 0.12 to 2.3 eV. So a high barrier or a small cross-section here doesn't show that the real capture is slow."}, "known_error": "A random sample, of 69 levels of 25 defects, was repeated in HSE06 in a cell about twice as large, at one k-point. In gaps over 2 eV the levels moved by 0.3% of the gap on average, the relaxation energies by 1.5% of their mean and the barriers by 5% of theirs. In narrower gaps those were 1.3%, 7% and 27%, the last mostly in a few cases. Cross-sections typically moved under twofold, but at worst by over 10⁵ (in Ge). By the later, fuller set of those repeats, about one in nine distances between the minima, and one in seven Huang–Rhys factors, moved by 10% or more. Searching 26 crossings in all coordinates changed their barriers by about 20% of their mean, and lowered 5 by over 0.1 eV. In a small cell, VASP's HSE06 repeated 172 sums of the two relaxation energies to 0.3% of their mean in the wider gaps, and to 0.5% in the narrower. In one more it ended in another electronic state, and was 55% higher. A barrier that rests on an extended curve is rough. Searching 61 defects again, with three times the random moves, found a lower state at 7 of their 183 stable charges (4%).", "definitions": "Q is the mass-weighted distance along the straight line from the higher charge's minimum (x = 0) to the lower's (x = 1). A charge's relaxation energy is its energy at the other's structure above its own minimum. Its phonon energy is from the cell's curvature along Q about that minimum, and its Huang–Rhys factor counts the phonons in its relaxation. A barrier on the curves is the least classical energy at which the two states meet, with the carrier at its band's edge. Tunnelling or a crossing off the line can make a real activation energy far lower, and a repulsive centre's field adds to it. Marcus's is (released − λ)²/4λ, for the mean relaxation energy λ, where the two are within twofold. A capture is inverted if it releases more than the final charge's relaxation energy. Light's energies are vertical ones, between the level and that band's edge. They're given where they lie in the gap and both charges keep the carrier on the defect, and don't show that it glows. A width is at half height, for a Gaussian. It takes one vibration along the line for all those in the cell, and so is narrower than they would give wherever soft and stiff ones both take part. A cross-section is for direct capture by many phonons alone, into one final structure, and is the coefficient over √(3kT/m), with the density-of-states mass. It leaves out capture through excited or hydrogen-like states, other vibrations, Auger capture and light, so a real one can be far larger. The carrier is taken to be in its band, though many oxides trap holes by themselves. A host's atom between the sites, with an empty site beside it, has sometimes just swung aside by about 1 Å, with its bonds whole. A small v is a vacancy.", "band_gap_eV": {"HSE06": 8.11, "DD-r²SCAN": 10.15, "HISS": 9.45, "r²SCAN": 7.15}, "level_above_valence_band_eV": {"HSE06": 7.87, "DD-r²SCAN": 8.88, "HISS": 8.5, "r²SCAN": 7.11}, "distance_between_the_minima_u½Å": {"HSE06": 1.34, "DD-r²SCAN": 1.31, "HISS": 1.28, "r²SCAN": 1.44}, "longest_move_of_an_atom_Å": {"HSE06": 0.11, "DD-r²SCAN": 0.11, "HISS": 0.11, "r²SCAN": 0.11}, "part_of_each_relaxation_energy_from_ions_beyond_the_cell_eV": 0.39, "states": [{"charge": -2, "net_spin_μB": 0, "structure_in_HSE06": "One Al lies between the sites, with 6 O at 1.87 to 1.94 Å. One Hf lies on a 6-fold site of Al, with 6 O at 1.89 to 2.24 Å. A 6-fold site of Al is empty, 2.02 Å from the Al and 2.53 Å from the Hf. A 6-fold site of Al is empty, 1.83 Å from the Al and 5.03 Å from the Hf. The two empty sites are 3.85 Å apart. Those two atoms are 3.58 Å apart.", "relaxation_energy_eV": {"HSE06": 1.14, "DD-r²SCAN": 1.2, "HISS": 1.19, "r²SCAN": 1.13}, "phonon_energy_meV": {"HSE06": 60, "DD-r²SCAN": 64, "HISS": 65, "r²SCAN": 55}, "Huang_Rhys_factor": {"HSE06": 16.0, "DD-r²SCAN": 16.0, "HISS": 16.0, "r²SCAN": 17.0}}, {"charge": -3, "net_spin_μB": 1, "structure_in_HSE06": "One Al lies between the sites, with 6 O at 1.86 to 1.95 Å. One Hf lies on a 6-fold site of Al, with 6 O at 1.91 to 2.27 Å. A 6-fold site of Al is empty, 2.01 Å from the Al and 2.56 Å from the Hf. A 6-fold site of Al is empty, 1.84 Å from the Al and 5.06 Å from the Hf. The two empty sites are 3.85 Å apart. Those two atoms are 3.59 Å apart.", "relaxation_is_a_rough_one_from_an_extended_curve_in": "r²SCAN", "relaxation_energy_eV": {"HSE06": 1.14, "DD-r²SCAN": 1.21, "HISS": 1.2, "r²SCAN": 1.13}, "phonon_energy_meV": {"HSE06": 58, "DD-r²SCAN": 62, "HISS": 63, "r²SCAN": 54}, "Huang_Rhys_factor": {"HSE06": 16.0, "DD-r²SCAN": 17.0, "HISS": 16.0, "r²SCAN": 17.0}}], "electron_capture": {"reaction": "Hf_Al–v_Al(-2) + e⁻ → Hf_Al–v_Al(-3)", "centre": "repulsive", "energy_released_eV": {"HSE06": 0.24, "DD-r²SCAN": 1.27, "HISS": 0.95, "r²SCAN": 0.04}, "barrier_on_the_curves_eV": {"DD-r²SCAN": 0.0, "HISS": 0.01}, "Marcus's_barrier_eV": {"HSE06": 0.18, "DD-r²SCAN": 0.0, "HISS": 0.01, "r²SCAN": 0.26}, "emitted_light_eV": {"DD-r²SCAN": 0.06}, "absorbed_light_that_frees_the_carrier_eV": {"HSE06": 1.38, "DD-r²SCAN": 2.47, "HISS": 2.13, "r²SCAN": 1.16}, "direct_multiphonon_cross_section_at_300_K_cm²": {"HSE06": 6.2e-22, "DD-r²SCAN": 1.9e-19, "HISS": 1.2e-19, "r²SCAN": 2e-23}, "its_range_among_the_hybrids_in_decades": 2.5, "in_HSE06": {"coupling_eV_per_u½Å": 0.022, "coupling_taken_at": "Hf_Al–v_Al(-3)", "Sommerfeld_factor_at_300_K": 0.00023, "coefficient_at_300_K_cm³_per_s": 1.2e-14, "cross_section_cm²": {"150 K": 1.7e-23, "450 K": 5.3e-21}, "its_activation_energy_near_300_K_eV": 0.14}}, "hole_capture": {"reaction": "Hf_Al–v_Al(-3) + h⁺ → Hf_Al–v_Al(-2)", "centre": "attractive", "energy_released_eV": {"HSE06": 7.87, "DD-r²SCAN": 8.88, "HISS": 8.5, "r²SCAN": 7.11}, "barrier_on_the_curves_eV": {"HSE06": "over 2.5", "DD-r²SCAN": "over 2.5", "HISS": "over 2.5", "r²SCAN": "over 2.5"}, "Marcus's_barrier_eV": {"HSE06": "over 2.5", "DD-r²SCAN": "over 2.5", "HISS": "over 2.5", "r²SCAN": "over 2.5"}, "emitted_light_eV": {"HSE06": 6.74, "DD-r²SCAN": 7.68, "HISS": 7.31, "r²SCAN": 5.99}, "its_width_at_0_K_eV": {"HSE06": 0.69, "DD-r²SCAN": 0.71, "HISS": 0.71, "r²SCAN": 0.67}, "absorbed_light_that_frees_the_carrier_eV": {"DD-r²SCAN": 10.09}, "doubts_on_the_cross_section": "In HSE06 the capture releases over three times its relaxation energy, where one vibration gives far too little, and other routes usually take over. An attractive centre often captures much faster through its hydrogen-like states.", "direct_multiphonon_cross_section_at_300_K_cm²": {"HSE06": "under 1e-24", "DD-r²SCAN": "under 1e-24", "HISS": "under 1e-24", "r²SCAN": "under 1e-24"}, "in_HSE06": {"coupling_eV_per_u½Å": 0.023, "coupling_taken_at": "Hf_Al–v_Al(-2)", "Sommerfeld_factor_at_300_K": 46.0}}, "agreement_between_methods": {"the_level_lies": {"in the gap's upper half": "HSE06, DD-r²SCAN, HISS and r²SCAN"}, "the_lower_barrier_on_the_curves_is": {"the electron's": "HSE06, DD-r²SCAN, HISS and r²SCAN"}, "the_electron's_capture_is": {"not inverted": "HSE06, HISS and r²SCAN", "inverted": "DD-r²SCAN"}, "the_hole's_capture_is": {"inverted": "HSE06, DD-r²SCAN, HISS and r²SCAN"}, "range_of_λ_among_the_hybrids_as_percent_of_its_mean": 5}, "atoms_in_HSE06": {"orbital_that_takes_the_carrier": "By Löwdin's projections at x = 0.5 and one k-point, which can make like atoms differ, it has 83% on Hf1 (mostly d), and 1% on the half of the atoms that is furthest from the defect.", "bonds_and_near_distances_that_change_most_Å_from_-2_to_-3": ["O8–Hf1 2.000 → 2.112", "O9–Hf1 2.928 → 3.022", "O4–Hf1 2.039 → 2.131", "O8–Al2 1.979 → 1.916", "O10–Al3 1.963 → 1.901", "O10–Hf1 2.096 → 2.151", "O9–O4 2.909 → 2.964", "O2–O4 3.073 → 3.120", "O5–O9 3.931 → 3.969"], "shortest_distances_between_a_vacancy's_neighbours_Å": ["O–O 2.53 → 2.50 (2.53 in the perfect crystal)", "O–O 2.64 → 2.66 (2.53 in the perfect crystal)", "O–O 2.67 → 2.67 (2.53 in the perfect crystal)", "O–O 2.68 → 2.68 (2.53 in the perfect crystal)", "O–O 2.68 → 2.68 (2.53 in the perfect crystal)", "O–O 2.68 → 2.69 (2.53 in the perfect crystal)"], "columns": "atom | place at x = 0, in Å from the defect's middle | move to x = 1, in Å | moments at x = 0 and 1, in μB | Bader charges likewise", "nearest_atoms": ["Al1 | -0.01 0.64 -0.68 | 0.01 -0.02 0.01 | 0.00 0.00 | 2.59 2.58", "Hf1 | 0.01 -1.86 1.87 | -0.06 -0.02 0.02 | 0.00 0.68 | 2.74 2.19", "O1 | -0.74 2.11 -1.58 | 0.01 -0.01 0.00 | 0.00 0.00 | -1.73 -1.73", "O2 | -0.94 -0.55 2.83 | -0.01 0.07 0.00 | 0.00 0.01 | -1.52 -1.57", "O3 | -0.94 -0.76 -1.59 | -0.01 0.01 -0.01 | 0.00 0.00 | -1.72 -1.72", "O4 | 0.74 -0.83 0.27 | 0.03 0.02 -0.03 | 0.00 0.04 | -1.62 -1.67", "O5 | -1.64 0.72 0.36 | -0.01 0.00 0.00 | 0.00 0.00 | -1.72 -1.73", "O6 | 1.67 0.51 -1.60 | 0.01 0.01 -0.02 | 0.00 0.00 | -1.72 -1.72", "O7 | 0.92 1.97 0.35 | 0.01 0.00 0.00 | 0.00 0.00 | -1.72 -1.72", "O8 | 1.79 -2.26 2.69 | 0.07 -0.02 0.01 | 0.00 0.05 | -1.61 -1.68", "O9 | 1.48 0.52 2.73 | 0.03 0.04 0.02 | 0.00 0.01 | -1.70 -1.71", "O10 | -0.96 -3.54 2.68 | -0.06 -0.09 0.01 | 0.00 0.04 | -1.63 -1.68", "O11 | -1.52 -2.17 0.47 | -0.04 -0.04 -0.06 | 0.00 0.03 | -1.63 -1.67", "O12 | -1.55 0.62 -3.95 | 0.00 0.00 -0.01 | 0.00 0.00 | -1.71 -1.71", "Al2 | 2.42 -3.55 1.32 | -0.02 0.03 0.02 | 0.00 0.01 | 2.58 2.59", "Al3 | -2.40 -3.52 4.00 | 0.01 -0.02 -0.01 | 0.00 0.01 | 2.58 2.58"]}, "curves_in_HSE06": {"columns": "x | Q in u½Å | the cell's energy in eV above its own minimum, of Hf_Al–v_Al(-2) | of Hf_Al–v_Al(-3). Brackets mark a point that the curve leaves out, as one charge's electrons are changing their state there or before it, and a dash one that wasn't obtained.", "points": ["-1.77 | -2.38 | 2.610 | –", "-1.32 | -1.77 | 1.409 | –", "-0.87 | -1.17 | 0.608 | –", "-0.43 | -0.58 | 0.145 | (1.435)", "0.00 | 0.00 | 0.000 | 0.746", "0.25 | 0.34 | 0.048 | 0.418", "0.50 | 0.67 | 0.189 | 0.185", "0.75 | 1.01 | 0.420 | 0.046", "1.00 | 1.34 | 0.740 | 0.000", "1.44 | 1.93 | 1.503 | 0.137", "1.91 | 2.57 | 2.623 | 0.596", "2.41 | 3.23 | 4.077 | 1.395", "2.93 | 3.94 | 5.937 | 2.594"]}, "host_crystal": {"primitive_cell_Å": ["-4.7596 0.0000 0.0000", "2.3798 -4.1219 0.0000", "-2.3798 1.3740 4.3321"], "supercell_matrix": [[-2, -3, -1], [0, 2, -1], [3, 0, -1]], "nearest_image_Å": 12.7, "means_over_directions_in_r²SCAN": {"optical_permittivity": 3.1, "static_permittivity": 10.1, "mean_longitudinal_optical_phonon_meV": 108}, "masses_of_one_band_and_valley_in_HSE06": {"electron": {"density_of_states": 0.38, "harmonic_mean": 0.38}, "hole": {"density_of_states": 2.1, "harmonic_mean": 0.9}}}, "run_times": ["HSE06 relaxation and search for lower electronic states in our DFT code, 3 runs (189 atoms): 18 to 27 s each on one H100.", "HSE06 in our DFT code: both charges' relaxations, the points of both curves, and the searches for lower electronic states (189 atoms): 165 s on one H100.", "HSE06 relaxation of the perfect supercell, and band edges in the primitive cell, in our DFT code (190 atoms): 22 s on one H200.", "HSE06 electron–phonon couplings with the band edges in our DFT code (189 atoms): 106 s on one H100.", "DD-r²SCAN in our DFT code: both charges' relaxations, the points of both curves, and the searches for lower electronic states (189 atoms): 358 s on one H100.", "DD-r²SCAN relaxation of the perfect supercell, and band edges in the primitive cell, in our DFT code (190 atoms): 14 s on one H200.", "HISS in our DFT code: both charges' relaxations, the points of both curves, and the searches for lower electronic states (189 atoms): 215 s on one H100.", "HISS relaxation of the perfect supercell, and band edges in the primitive cell, in our DFT code (190 atoms): 28 s on one H200.", "r²SCAN in our DFT code: both charges' relaxations, the points of both curves, and the searches for lower electronic states (189 atoms): 896 s on 32 vCPUs (AMD EPYC 9755).", "r²SCAN relaxation of the perfect supercell, and band edges in the primitive cell, in our DFT code (190 atoms): 12 s on 32 vCPUs (AMD EPYC)."]}